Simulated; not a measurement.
{"material": "amorphous SiO₂/largely crystalline HfO₂ with an oxide layer of 75% Ge and 25% Gd", "family": "dipole layers between amorphous silica and largely crystalline hafnia", "design": {"dopant": "Gd", "codopant": "Ge", "share": 75}, "added_cations_1e14_per_cm2": {"Gd": 1.81, "Ge": 5.44}, "method": "Learned potentials made this structure. NEP89 quenched the two films, and PET-MAD relaxed them, and then, with every mass set to 25 u, melted the middle of the stack at 5000 K, held it at 3200 K for 4.5 ps, cooled it to 1400 K in 9 ps and then to 100 K, and relaxed it. r²SCAN in VASP at 420 eV (PAW, Γ point, dipole correction) then relaxed it for up to 12 steps, towards 0.12 eV/Å. Atoms tagged 0 stayed where the potentials put them, and those tagged 2 moved as one body. A threshold shift is the vacuum step of a blank, which is the same stack with a layer of HfO₂, less this stack's. The learned potential is poor for open 4f shells, so it melted Y in place of Gd, and only the DFT relaxation tells the two apart. There Gd is trivalent, with its 4f electrons held in the core, so their levels are left out of the gap. Our DFT code has no PAW file of Eu, Gd or Yb with 4f in the core, so VASP calculated these cells. The undoped ones are our DFT code's.", "check_against_measurements": "This method missed its check: for six elements, differences between mean shifts were 0.32 V off, where 0.25 was allowed and predicting no change gives 0.44. That supports a large change's direction, and not its size. The other quantities are unchecked. Measured with Gd alone, in other stacks: about −0.35 V from a cap of unknown dose, though +0.11 V without the gate's silicon overlayer (Caraveo-Frescas et al., Applied Physics Letters, 2012). No measured shift was compared for Ge.", "limits": "There is no silicon channel, gate metal or fixed charge, and the layer was put at the interface by hand. The potentials have no explicit long-range electrostatics. PET-MAD's energies favour large dipoles more than r²SCAN's do, so it probably exaggerates differences between layers. The slab's free faces can set its gap. The melt's height is fixed by an assumed volume for each oxide, which the added thickness mostly repeats.", "note": "This is one small glass. Its step scatters from glass to glass by 0.6 to 1.2 V, depending on the layer, so only the mean of many is a prediction. A state's shares are of its weight inside VASP's PAW spheres, and another division would give other shares.", "zero_of_the_shifts": "The blank only adds HfO₂ to HfO₂, which should shift nothing, yet its vacuum step lies 0.26 ± 0.05 V from that of the stack with no layer, for an unknown cause. So the zero of these shifts is unsure by about that much, and those from the blank were mostly more negative than the measured ones. This layer's mean shift is negative from the blank and positive from the stack with no layer, so the calculation doesn't show which way it moves a threshold.", "threshold_shift_of_all_cells_V": {"mean": -0.176, "standard_error": 0.08, "cells": 125, "mean_from_the_stack_with_no_layer": 0.092}, "r2SCAN": {"vacuum_step_hafnia_less_silica_eV": -1.343, "slab_gap_eV": 3.883, "highest_filled_state_shares": {"O": 0.93, "Si": 0.0, "Hf": 0.03, "Ge": 0.02, "Gd": 0.02}, "lowest_empty_state_shares": {"O": 0.39, "Si": 0.01, "Hf": 0.29, "Ge": 0.3, "Gd": 0.01}, "threshold_shift_V": -0.552, "largest_force_left_eV_per_angstrom": 0.084, "dopants": {"Gd": {"effective_coordination_number": 4.53, "oxygen_bond_angstrom": 2.252, "share_of_its_oxygens_on_Si": 0.22, "share_of_its_oxygens_on_Hf": 0.67}, "Ge": {"effective_coordination_number": 4.18, "oxygen_bond_angstrom": 1.782, "share_of_its_oxygens_on_Si": 0.18, "share_of_its_oxygens_on_Hf": 0.64}}, "Si_O_Si_bridges": 45, "oxygens_on_one_Si": 6, "O_O_bonds": 0}, "structure_from_the_learned_potentials": {"cell_angstrom": [10.5, 10.5, 29.0], "elements": "O O O O Si Si O Si Si Si Si O O Si O O O O Si O O O Si O O O Si Si O Si Si Si Si O O O O Si O O O Si O Si O O O O Si O O O O O O Si Si O Si O O O O O Si O O O O Si O O Hf O O O O O O O O O O O O O O Hf O Hf O Hf O O Hf O O O O O Hf Hf O Hf O O O O O Hf O Hf Hf Hf O Hf O Hf O Hf O O O O O O Hf Hf Hf O Hf O O O Hf Hf Hf O O O O Hf Hf O O O O Ge O O O O Ge O O Ge Ge O Gd Ge Ge O O O O Gd O", "tags": "11100110101111110100100100100100010101110111101110000011010011101010010111211112112221122211221212112121222222211222121212121112221211212112111211111111111111111111111", "positions_angstrom": [[1.833, 3.677, 10.909], [9.04, 4.928, 11.909], [3.964, 4.241, 12.463], [1.158, 9.436, 7.204], [10.282, 9.322, 8.01], [6.266, 7.159, 12.526], [1.457, 0.989, 18.354], [3.871, 9.848, 6.518], [2.466, 3.609, 12.409], [7.702, 5.45, 6.47], [3.977, 0.155, 9.42], [6.728, 3.836, 12.569], [1.249, 6.144, 10.701], [9.145, 6.518, 12.196], [5.702, 8.653, 12.376], [1.524, 4.468, 13.457], [6.388, 6.367, 6.27], [2.595, 10.041, 13.204], [8.786, 3.986, 8.863], [4.925, 8.612, 6.348], [10.284, 4.425, 9.294], [4.45, 1.598, 8.84], [5.206, 7.167, 7.031], [9.852, 10.116, 12.084], [5.641, 7.363, 8.596], [8.546, 9.056, 5.43], [2.26, 7.223, 11.357], [4.771, 2.083, 7.326], [7.656, 3.997, 5.735], [1.255, 4.766, 9.858], [1.164, 9.407, 5.592], [3.706, 4.853, 7.926], [9.131, 0.048, 5.833], [4.712, 5.053, 9.215], [3.899, 6.18, 6.991], [7.942, 3.481, 10.149], [9.299, 10.493, 7.463], [8.108, 3.582, 11.766], [4.832, 0.667, 12.355], [6.088, 6.431, 11.064], [9.624, 7.906, 7.55], [10.333, 8.958, 11.03], [1.375, 8.573, 11.362], [8.557, 0.561, 12.519], [5.258, 9.907, 10.093], [0.422, 7.996, 5.184], [2.908, 0.41, 10.622], [3.653, 7.211, 10.526], [5.018, 6.529, 9.859], [3.931, 3.467, 7.094], [6.352, 2.299, 7.194], [4.395, 0.877, 6.283], [0.125, 0.099, 5.126], [2.744, 9.601, 5.333], [7.321, 0.103, 11.574], [3.185, 0.644, 12.247], [9.46, 7.758, 5.914], [9.386, 7.628, 11.012], [7.792, 2.586, 6.54], [8.871, 6.288, 5.694], [8.78, 2.172, 12.283], [9.094, 5.266, 17.78], [7.819, 7.063, 12.927], [8.246, 1.367, 5.551], [5.796, 10.088, 11.619], [8.867, 2.793, 7.752], [2.555, 2.054, 12.761], [2.251, 5.004, 8.625], [7.91, 5.144, 8.075], [1.267, 6.03, 13.768], [3.472, 9.816, 8.106], [10.378, 9.575, 9.565], [0.816, 1.829, 16.585], [0.733, 7.473, 17.872], [1.626, 9.511, 23.871], [5.772, 6.144, 19.947], [9.865, 2.978, 17.845], [8.618, 7.823, 18.073], [1.81, 4.885, 17.81], [6.869, 6.012, 23.873], [3.3, 9.49, 20.274], [6.48, 8.513, 15.046], [1.941, 7.76, 22.054], [9.684, 9.516, 23.821], [9.681, 6.02, 23.828], [3.219, 7.607, 18.335], [9.967, 2.666, 15.376], [5.722, 0.763, 23.442], [4.471, 4.27, 21.861], [8.313, 6.016, 22.352], [5.84, 9.538, 20.06], [4.686, 7.917, 19.773], [4.471, 0.763, 21.856], [7.197, 4.265, 22.058], [7.274, 6.205, 18.568], [7.196, 0.764, 22.057], [3.265, 5.793, 20.059], [4.427, 6.023, 23.819], [8.57, 6.026, 20.198], [3.858, 2.534, 20.097], [5.725, 4.264, 23.445], [4.502, 0.602, 19.675], [7.195, 7.765, 22.06], [4.726, 4.319, 19.744], [1.944, 0.763, 22.054], [9.723, 0.764, 21.867], [9.683, 2.514, 23.822], [6.87, 9.515, 23.874], [1.942, 4.267, 22.048], [3.059, 9.512, 22.338], [4.428, 9.515, 23.811], [0.144, 0.837, 19.875], [2.165, 9.523, 17.731], [0.479, 0.762, 23.448], [9.722, 4.267, 21.868], [5.721, 7.764, 23.446], [2.939, 8.708, 15.99], [0.479, 4.263, 23.449], [0.691, 2.743, 20.205], [0.476, 7.761, 23.452], [0.709, 9.372, 19.602], [1.625, 6.009, 23.872], [8.494, 9.186, 20.264], [1.626, 2.516, 23.865], [6.387, 5.831, 16.69], [6.313, 1.101, 18.807], [7.825, 2.27, 18.449], [3.062, 6.014, 22.34], [8.311, 9.514, 22.35], [4.428, 2.515, 23.81], [10.039, 4.238, 19.735], [6.87, 2.514, 23.869], [4.41, 3.958, 17.58], [3.886, 10.421, 17.934], [8.313, 2.514, 22.348], [9.939, 7.817, 19.727], [3.06, 2.516, 22.336], [7.628, 10.342, 16.764], [8.474, 2.892, 20.2], [9.724, 7.761, 21.868], [0.655, 6.052, 19.947], [9.854, 6.873, 16.405], [7.356, 9.632, 18.636], [4.471, 7.763, 21.858], [10.435, 6.71, 13.127], [6.051, 7.961, 18.129], [9.18, 5.341, 15.283], [7.879, 9.488, 15.275], [8.997, 0.647, 18.784], [1.097, 6.631, 15.264], [6.553, 4.065, 18.703], [5.344, 3.662, 15.006], [5.96, 4.155, 16.604], [2.34, 2.909, 15.992], [9.39, 8.489, 15.358], [1.989, 6.353, 18.775], [2.972, 4.407, 16.544], [3.608, 5.696, 15.645], [1.418, 8.982, 14.52], [9.161, 3.921, 16.294], [5.37, 4.476, 13.461], [8.249, 0.216, 14.06], [2.446, 6.904, 12.975], [5.465, 6.249, 13.636], [7.487, 3.164, 16.53], [4.835, 7.534, 16.015], [0.996, 10.41, 16.123]]}, "structure_after_r2SCAN": {"cell_angstrom": [10.5, 10.5, 29.0], "elements": "O O O O Si Si O Si Si Si Si O O Si O O O O Si O O O Si O O O Si Si O Si Si Si Si O O O O Si O O O Si O Si O O O O Si O O O O O O Si Si O Si O O O O O Si O O O O Si O O Hf O O O O O O O O O O O O O O Hf O Hf O Hf O O Hf O O O O O Hf Hf O Hf O O O O O Hf O Hf Hf Hf O Hf O Hf O Hf O O O O O O Hf Hf Hf O Hf O O O Hf Hf Hf O O O O Hf Hf O O O O Ge O O O O Ge O O Ge Ge O Gd Ge Ge O O O O Gd O", "tags": "11100110101111110100100100100100010101110111101110000011010011101010010111211112112221122211221212112121222222211222121212121112221211212112111211111111111111111111111", "positions_angstrom": [[1.856, 3.576, 10.854], [9.15, 4.842, 11.904], [4.013, 4.154, 12.366], [1.158, 9.436, 7.204], [10.282, 9.322, 8.01], [6.35, 7.104, 12.515], [1.704, 0.814, 18.279], [3.871, 9.848, 6.518], [2.52, 3.499, 12.341], [7.702, 5.45, 6.47], [4.026, 0.135, 9.407], [6.799, 3.779, 12.478], [1.299, 6.057, 10.737], [9.247, 6.433, 12.196], [5.808, 8.602, 12.314], [1.594, 4.336, 13.41], [6.388, 6.367, 6.27], [2.749, 9.94, 13.192], [8.786, 3.986, 8.863], [4.925, 8.612, 6.348], [10.288, 4.417, 9.288], [4.45, 1.598, 8.84], [5.206, 7.167, 7.031], [9.945, 10.06, 12.078], [5.641, 7.363, 8.596], [8.546, 9.056, 5.43], [2.322, 7.143, 11.359], [4.771, 2.083, 7.326], [7.656, 3.997, 5.735], [1.267, 4.708, 9.851], [1.164, 9.407, 5.592], [3.706, 4.853, 7.926], [9.131, 0.048, 5.833], [4.737, 5.031, 9.197], [3.899, 6.18, 6.991], [7.984, 3.43, 10.141], [9.299, 10.493, 7.463], [8.201, 3.511, 11.746], [4.936, 0.617, 12.322], [6.146, 6.376, 11.047], [9.624, 7.906, 7.55], [10.411, 8.899, 11.03], [1.444, 8.5, 11.387], [8.647, 0.492, 12.508], [5.337, 9.901, 10.046], [0.422, 7.996, 5.184], [2.972, 0.337, 10.625], [3.703, 7.164, 10.523], [5.066, 6.495, 9.855], [3.931, 3.467, 7.094], [6.352, 2.299, 7.194], [4.395, 0.877, 6.283], [0.125, 0.099, 5.126], [2.744, 9.601, 5.333], [7.421, 0.048, 11.542], [3.292, 0.562, 12.236], [9.46, 7.758, 5.914], [9.482, 7.558, 11.024], [7.792, 2.586, 6.54], [8.871, 6.288, 5.694], [8.86, 2.105, 12.279], [9.386, 5.074, 17.726], [7.902, 6.956, 12.899], [8.246, 1.367, 5.551], [5.894, 10.043, 11.569], [8.867, 2.793, 7.752], [2.629, 1.96, 12.731], [2.251, 5.004, 8.625], [7.91, 5.144, 8.075], [1.359, 5.888, 13.747], [3.472, 9.816, 8.106], [10.427, 9.526, 9.568], [1.019, 1.637, 16.542], [0.99, 7.248, 17.832], [2.008, 9.318, 23.794], [6.07, 5.966, 19.911], [10.116, 2.79, 17.805], [8.891, 7.62, 18.045], [2.12, 4.639, 17.831], [7.25, 5.82, 23.797], [3.636, 9.294, 20.211], [6.637, 8.317, 14.916], [2.322, 7.568, 21.977], [10.065, 9.323, 23.744], [10.062, 5.827, 23.751], [3.502, 7.439, 18.259], [10.203, 2.53, 15.33], [6.103, 0.57, 23.365], [4.852, 4.077, 21.784], [8.694, 5.823, 22.275], [6.149, 9.342, 19.983], [4.988, 7.721, 19.7], [4.852, 0.57, 21.779], [7.578, 4.072, 21.981], [7.554, 5.978, 18.561], [7.577, 0.571, 21.981], [3.606, 5.638, 19.991], [4.808, 5.83, 23.742], [8.902, 5.861, 20.138], [4.188, 2.339, 20.05], [6.106, 4.072, 23.368], [4.813, 0.412, 19.6], [7.576, 7.572, 21.983], [5.072, 4.117, 19.704], [2.326, 0.57, 21.977], [10.105, 0.572, 21.791], [10.064, 2.321, 23.746], [7.251, 9.322, 23.797], [2.323, 4.074, 21.971], [3.44, 9.319, 22.261], [4.809, 9.323, 23.734], [0.358, 0.642, 19.773], [2.413, 9.372, 17.675], [0.86, 0.57, 23.372], [10.104, 4.074, 21.792], [6.102, 7.571, 23.369], [3.103, 8.538, 15.936], [0.86, 4.07, 23.372], [1.047, 2.518, 20.119], [0.858, 7.569, 23.375], [1.001, 9.204, 19.506], [2.007, 5.816, 23.795], [8.871, 9.05, 20.201], [2.007, 2.324, 23.788], [6.646, 5.617, 16.69], [6.615, 0.919, 18.784], [8.084, 2.122, 18.43], [3.443, 5.821, 22.264], [8.692, 9.322, 22.273], [4.81, 2.322, 23.733], [10.426, 4.01, 19.692], [7.251, 2.321, 23.792], [4.766, 3.696, 17.516], [4.155, 10.225, 17.872], [8.695, 2.321, 22.271], [10.247, 7.616, 19.669], [3.442, 2.323, 22.259], [7.748, 10.082, 16.711], [8.893, 2.608, 20.165], [10.105, 7.568, 21.791], [0.977, 5.86, 19.918], [10.05, 6.716, 16.383], [7.657, 9.439, 18.591], [4.852, 7.57, 21.781], [10.529, 6.612, 13.148], [6.341, 7.742, 18.093], [9.339, 5.204, 15.247], [8.027, 9.295, 15.198], [9.259, 0.455, 18.608], [1.268, 6.436, 15.261], [6.915, 3.865, 18.868], [5.534, 3.487, 14.839], [6.18, 3.983, 16.389], [2.582, 2.672, 15.966], [9.552, 8.318, 15.312], [2.293, 6.165, 18.725], [3.248, 4.144, 16.547], [3.861, 5.467, 15.668], [1.551, 8.819, 14.463], [9.394, 3.776, 16.257], [5.429, 4.397, 13.342], [8.346, 0.103, 14.042], [2.533, 6.782, 12.962], [5.526, 6.161, 13.59], [7.694, 3.008, 16.513], [5.019, 7.389, 16.036], [1.172, 10.235, 16.091]]}, "run_times": ["melt and quench of 2 cells with the learned potential PET-MAD, 64 runs (167 atoms): 2,115 to 6,260 s each on 4 vCPUs (AMD EPYC, Intel Xeon).", "r²SCAN relaxation in VASP, 127 runs (167 atoms): 898 to 16,058 s each on 16 vCPUs (AMD EPYC, Intel Xeon).", "HSE06 single point in VASP, 4 runs (167 atoms): 1,691 to 2,529 s each on 16 vCPUs (AMD EPYC).", "r²SCAN relaxation in VASP, with no result as it passed its time limit: 24,004 s on 16 vCPUs (AMD EPYC)."]}